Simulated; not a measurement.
{"formula": "C16H14", "space_group": "P2_1", "property": "band gap", "method": {"name": "HSE06, without phonons or spin–orbit coupling, but for the values that name the coupling", "program": "dft", "known_error": ""}, "notes": ["HSE06's band edges were sought on its k-mesh, at points where the ground state's bands lie at or near their edges, and where its own levels pointed to a narrower gap. So a place that symmetry doesn't fix is usually taken from those bands, and is only rough.", "Coordinates of k are in the reciprocal axes of the conventional cell."], "values": {"band_gap_eV": 3.85, "gap_type": "direct", "valence_top_at": "near k = (0, 0.44, 0.29)", "conduction_bottom_at": "near k = (0, 0.44, 0.29)", "least_direct_gap_eV": 3.85, "band_gap_with_spin_orbit_eV": 3.85}, "structure": {"cell": {"a": 8.606, "b": 5.566, "c": 12.041, "beta": 110.83}, "sites": [["C", "2a", 0.0236, 0.0016, 0.1658], ["C", "2a", 0.0658, 0.6925, 0.904], ["C", "2a", 0.0668, 0.309, 0.8128], ["C", "2a", 0.1501, 0.0266, 0.5566], ["C", "2a", 0.1829, 0.0245, 0.4515], ["C", "2a", 0.1974, 0.8331, 0.6344], ["C", "2a", 0.2075, 0.0021, 0.2141], ["C", "2a", 0.2381, 0.6905, 0.95], ["C", "2a", 0.2397, 0.3087, 0.8578], ["C", "2a", 0.2629, 0.8291, 0.4216], ["C", "2a", 0.2776, 0.6381, 0.6061], ["C", "2a", 0.2971, 0.8284, 0.3096], ["C", "2a", 0.2964, 0.1509, 0.1722], ["C", "2a", 0.3098, 0.6354, 0.5012], ["C", "2a", 0.3264, 0.5, 0.9263], ["C", "2a", 0.4098, 0.6807, 0.2923], ["H", "2a", 0.0009, 0.8464, 0.9214], ["H", "2a", 0.0006, 0.1581, 0.7601], ["H", "2a", 0.0863, 0.1795, 0.5764], ["H", "2a", 0.1454, 0.1768, 0.3918], ["H", "2a", 0.1701, 0.8303, 0.7156], ["H", "2a", 0.2388, 0.273, 0.0991], ["H", "2a", 0.3023, 0.8409, 1.004], ["H", "2a", 0.3063, 0.1585, 0.8384], ["H", "2a", 0.3131, 0.4847, 0.6651], ["H", "2a", 0.3695, 0.4793, 0.4804], ["H", "2a", 0.4308, 0.1535, 0.2114], ["H", "2a", 0.4285, 0.68, 0.208], ["H", "2a", 0.4611, 0.5016, 0.961], ["H", "2a", 0.4855, 0.5588, 0.3601]], "relaxed_in": "r²SCAN+rVV10", "starting_structure": "a measured one from the Crystallography Open Database"}, "ground_state": {"method": "r²SCAN+rVV10", "program": "dft", "energy_above_hull_meV_per_atom": 179, "band_gap_eV": 3.1, "magnetic_order": "none"}, "notes_on_the_results": {"notes": ["The valence bands are as high at the zone-boundary point k = (0, 0.5, 0), to within 0.01 eV.", "The conduction bands are as low at the zone-boundary point k = (0, 0.5, 0.5), to within 0.01 eV.", "Spin–orbit coupling doesn't change the gap in r²SCAN on this structure, and so is taken not to change HSE06's.", "The remaining notes are on the crystal's structure and ground state.", "Its volume ends 6% smaller than in the measured structure from which it began. The calculation leaves out thermal and zero-point expansion."]}, "run_times": {"this_property": ["HSE06 single point with band energies (60 atoms, 12 k-points, bands at 7 k-points): 40 s on 16 vCPUs (AMD EPYC).", "r²SCAN single point, 2 runs (60 atoms): 9 s (18 k-points) and 18 s (80 k-points) on 16 vCPUs.", "r²SCAN single point with band energies, 4 runs (60 atoms, 18 k-points): from 9 s (bands at 15 k-points) to 19 s (bands at 55 k-points) on 16 vCPUs (AMD EPYC), summing to 55 s.", "r²SCAN+SOC single point with band energies (60 atoms, 18 k-points, with a search for the band edges over many further k-points): 1.9 min on 16 vCPUs (AMD EPYC).", "Together these used 62 vCPU-minutes.", "Of these, the runs added for a study of the band edges with spin–orbit coupling (methods run: r²SCAN, r²SCAN+SOC) used 51 vCPU-minutes.", "A calculation may also rest on runs that weren't added for it."]}}